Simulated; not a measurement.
{"formula": "TeO3", "space_group": "R-3c", "property": "relaxed structure and formation energy", "method": {"name": "r²SCAN", "program": "our DFT code", "known_error": "On oxides and halides in our tests, it missed measured formation enthalpies by 0.07 eV per atom and volumes by 1% on average. Its competing phases and elements may have used one too. Put on one zero, their energies agreed within 0.13 meV per atom in nine of ten, but about one magnetic run in fifty ended in another state."}, "notes": ["A learned potential took the relaxation's first steps, and DFT finished it. No distortion of lower symmetry was looked for, except any that an order of spins or orbitals brings, so the crystal may be unstable against one.", "The values with spin–orbit coupling rest on a further run, with no atom moved. All the others leave it out. In our tests on six compounds, our DFT code and VASP differed by 0.01 eV per atom on average in the coupling's effect on the formation energy.", "The hull is built from a list of measured and predicted phases of these elements, in the same method. Most of those were relaxed by a learned potential and then loosely by DFT, which in a few left the potential's cell as it was.", "The formation energy is relative to trigonal Te and O₂ molecules.", "The gap in r²SCAN is typically 20 to 30% too narrow, by our tests."], "structure": {"cell": {"a": 4.945, "c": 13.079}, "sites": [["Te", "6b", 0, 0, 0], ["O", "18e", 0.3644, 0, 0.25]], "relaxed_in": "r²SCAN", "before_relaxation": {"source": "a measured one from the Crystallography Open Database", "space_group": "R-3c", "cell": {"a": 4.908, "c": 13.061}, "sites": [["Te", "6b", 0, 0, 0], ["O", "18e", 0.358, 0, 0.25]]}}, "values": {"formation_energy_eV_per_atom": -0.932, "energy_above_hull_meV_per_atom": 0, "cohesive_energy_eV_per_atom": 3.63, "band_gap_eV": 1.96, "gap_is_direct": false, "least_direct_gap_eV": 1.98, "density_g_per_cm3": 6.32, "volume_Å3_per_atom": 11.54, "magnetic_order": "none", "formation_energy_with_spin_orbit_eV_per_atom": -0.913, "band_gap_with_spin_orbit_eV": 1.96, "least_direct_gap_with_spin_orbit_eV": 1.98, "dimensions_of_bonding": 3, "is_polar": false, "nearest_neighbours_Å": {"Te–O": 1.92}, "neighbours": {"Te": "6 O at 1.92 Å [TeO₆ octahedron]", "O": "2 Te at 1.92 Å (139° apart)"}, "lowest_mixture_of_other_formulas": [{"formula": "Te2O5", "space_group": "P2_1", "share_of_atoms": 0.875, "formation_energy_eV_per_atom": -1.001, "structure_is_from": "the Materials Project"}, {"formula": "O2", "space_group": "C2/m", "share_of_atoms": 0.125, "formation_energy_eV_per_atom": -0.028, "structure_is_from": "the Materials Project"}], "energy_above_that_mixture_meV_per_atom": -52}, "measured": ["Measured at an unlisted temperature: a = 4.908 Å and c = 13.061 Å (Journal of the Chemical Society. Dalton Transactions, page 4542, 2000; COD 7035629). The relaxed volume is 1.6% larger. In the measured cell, the relaxed fractional coordinates put every atom within 0.04 Å of its measured place.", "The measured optical gap is 3.1 eV, at an unstated temperature, by diffuse reflectance, taken here to be of the form with space group R-3c (assessed by Wang et al., arXiv:2610.18076, 2026).", "Measured: band gap 3.25 eV (VF3-type rhombohedral (phase I, beta-TeO3), powder).", "Measured: density 5.07 g/cm³.", "Measured: formation enthalpy -352 kJ/mol, or -0.911 eV/atom.", "Measured: formation enthalpy -348 kJ/mol, or -0.902 eV/atom (298 K).", "Measured: volume 11.27 Å³/atom (diffraction).", "Measured: volume 11.35 Å³/atom (diffraction)."], "notes_on_the_results": {"notes": ["Through its 6 O, Te shares corners with 6 Te (Te–O–Te 139°).", "Another structure of this formula, one from the Materials Project in space group Pnma, lies 16 meV per atom above the crystal.", "The relaxed crystal is itself among the listed phases, one from the Materials Project, and the Materials Project or the COD lists a sample in its space group.", "No moments survive from a start with parallel spins.", "The band gap is indirect, from a point near k = (0.11, 0, 0.22) to Γ. At their nearest, the two edges' k-points lie 0.19 Å⁻¹ apart. The least direct gap lies at Γ. Here k is in the reciprocal axes of the conventional cell."]}, "run_times": {"relaxation_and_ground_state": ["Our DFT code, r²SCAN single point, 3 runs (8 atoms): from 5 s (432 k-points) to 9 s (100 k-points, spin-polarised) on 4 vCPUs, summing to 19 s.", "Our DFT code, r²SCAN relaxation (8 atoms, 100 k-points, 8 steps): 6 s on 4 vCPUs (Intel Xeon 6975P-C).", "Our DFT code, r²SCAN single point with band energies, 2 runs (8 atoms, 100 k-points): 5 s (bands at 102 k-points) and 5 s (bands at 14 k-points) on 4 vCPUs (Intel Xeon).", "Our DFT code, r²SCAN+SOC single point with band energies (8 atoms, 4×4×4 k-mesh, bands at 10 k-points): 6 s on 4 vCPUs (AMD EPYC 9R45).", "Together these used 2.7 vCPU-minutes."]}}